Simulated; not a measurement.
{"formula": "EuSc2Te4", "space_group": "P2/m", "property": "orbital make-up of the electronic states", "method": {"name": "r²SCAN+rVV10, with Löwdin's projections of the states", "program": "our DFT code", "known_error": "In our tests on 61 crystals, our DFT code and VASP agreed within 0.05 eV on a centre and 1 point on a share nine times in ten, but another choice of orbitals often changes a share by 10 to 60% of itself, and typically moves a centre by 0.1 eV, or by 0.3 for an early metal's d and 0.7 for a metal's p."}, "notes": ["Our DFT code projects the states on free atoms' orbitals, made orthogonal by Löwdin's method, and our own script averages over energy, so counts and shares are approximate.", "A shell's centre is the mean energy of the middle 80% of its filled states, over all its element's atoms, and its marks are the means around their 10% and 90% points. Its count includes its share of the bonds, so a formally empty shell has one too.", "Energies are from the Fermi level, and states are counted down to −12 eV, or −17 for Eu 5d, Sc 3d, Te 5s and Te 5p. A shell may have gaps between its marks, so its centre is a mean and needn't be a level. Weight in a distant band can pull a mark far out, and the centre too.", "Densities of states are of both spins, and are converged to about 5%, except beside narrow peaks and in dips. Those at the Fermi level are averaged over about 0.1 eV, so beside a steep edge they take in its tail.", "The rest of the states lies in shells that aren't named, such as most elements' outer s, or in no orbital, as between the atoms. Most metals' empty p shells aren't projected on, so their neighbours' counts and shares take in part of that weight.", "The d shells of Eu and Sc are wide enough to take in part of the neighbours' states, so their weight in the filled states and at the Fermi level can be too high.", "These states are calculated without spin–orbit coupling, which would split Eu 4f and Te 5p.", "The remaining notes are on the crystal's structure and ground state.", "r²SCAN can make the volume of a compound of divalent Eu 5% too small."], "caution": "Some of these results are doubtful; see the notes after them.", "structure": {"cell": {"a": 7.205, "b": 4.237, "c": 7.737, "beta": 107.68}, "sites": [["Eu", "1a", 0, 0, 0], ["Sc", "1f", 0, 0.5, 0.5], ["Sc", "1g", 0.5, 0, 0.5], ["Te", "2m", 0.2452, 0, 0.7228], ["Te", "2n", 0.267, 0.5, 0.2725]], "relaxed_in": "r²SCAN+rVV10", "starting_structure": "a calculated one, made by putting other elements into a structure from the Materials Project or the Crystallography Open Database and relaxing it with the learned potential PET-OMat"}, "values": {"filled_shells": {"Eu 5d": {"electrons_per_atom": 1.5, "centre_eV": null, "lower_mark_eV": null, "upper_mark_eV": -1.8}, "Eu 4f": {"electrons_per_atom": 6.9, "centre_eV": -0.21, "lower_mark_eV": -0.3, "upper_mark_eV": -0.1}, "Sc 3d": {"electrons_per_atom": 1.7, "centre_eV": -2.82, "lower_mark_eV": null, "upper_mark_eV": -1.5}, "Te 5s": {"electrons_per_atom": 1.7, "centre_eV": -11.31, "lower_mark_eV": -11.9, "upper_mark_eV": -10.4}, "Te 5p": {"electrons_per_atom": 4.6, "centre_eV": -2.91, "lower_mark_eV": -4.3, "upper_mark_eV": -1.6}}, "states_at_the_fermi_level_per_eV_per_atom": 0.17, "mean_states_per_eV_per_atom_in_ranges_from_the_fermi_level": {"−1.5 to 0 eV": 0.83, "−0.3 to 0 eV": 3.17, "0 to 0.3 eV": 0.098, "0 to 1.5 eV": 0.59}, "shares_at_the_fermi_level_percent": {"Eu 4f": 87, "Te 5p": 5, "Sc 3d": 5, "Eu 5d": 2, "the rest": 1}, "states_at_the_fermi_level_per_eV_per_atom_of_its_element": {"Eu 5d": 0.023, "Eu 4f": 1.02, "Sc 3d": 0.031, "Te 5s": 0.0, "Te 5p": 0.016}}, "ground_state": {"method": "r²SCAN+rVV10", "program": "our DFT code", "energy_above_hull_meV_per_atom": 29, "magnetic_order": "ferromagnetic", "kind_of_order_is_decided_in_this_method": false}, "notes_on_the_results": {"notes": ["Part of Eu 5d lies far down, among the s bands, which pull its lower mark down to −11.4 eV, and can pull its centre too, which comes out at −4.36 eV, so neither is given as a value.", "Part of Sc 3d lies far down, among the s bands, which pull its lower mark down to −7.1 eV, so that isn't given as a value.", "Averaged over about 0.1 eV, the curve that gives the ranges' means has 0.332 at its own Fermi level, so the figures at the Fermi level depend much on how the states are smeared and sampled.", "Within 1.5 eV of the Fermi level the density of states, per eV and atom and averaged over about 0.1 eV, is highest (4.47) at −0.20 eV. It stays above half of that from −0.33 to −0.12 eV. Within 1.5 eV of the Fermi level it is lowest (0.004) at −0.55 eV.", "The remaining notes are on the crystal's structure and ground state.", "The crystal lies 29 meV per atom above another structure of this formula, one built by analogy in space group Pnma.", "The magnetic order is undecided, since the lowest states are too close to rank with confidence.", "r²SCAN puts europium's filled 4f states too high, which often closes a gap, and then makes its magnetic order unreliable. In that functional the crystal's electrons nearly fill whole bands, so the real one may well be a semiconductor.", "Spin–orbit coupling takes the ground state's density of states at the Fermi level from 0.17 to 0.65 per eV per atom. So large a change may come from a sharp peak, and is then unreliable.", "r²SCAN+rVV10 can choose the wrong magnetic order in a metal."]}, "run_times": {"this_property": ["Our DFT code, r²SCAN+rVV10 single point with density of states (7 atoms, 225 k-points, 1,440-point k-mesh for the density of states, spin-polarised): 94 s on 16 vCPUs (Intel Xeon)."]}}